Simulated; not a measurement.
{"formula": "ZrTi2NiPd3As4", "space_group": "Pm", "property": "plasma frequency and Fermi velocity", "method": {"name": "r²SCAN", "program": "The DFT code and BoltzTraP2 26.3.1", "known_error": "In our tests on 28 metals, its plasma frequencies missed the measured ones by 13% in the median and were mostly too high, most of all in the magnets Fe and FeSn, at 1.7 and 2.6 times the measured."}, "notes": ["BoltzTraP2 interpolated the bands from 819 irreducible k-points. The sums over the Fermi surface are at 300 K, without spin–orbit coupling. The plasma frequency is Drude's, unscreened. All electrons are taken to have one mean free path λ, which isn't calculated. Correlations that make electrons heavier are left out."], "caution": "Some of these results are doubtful; see the notes after them.", "structure": {"cell": {"a": 6.366, "b": 3.804, "c": 7.568, "beta": 91.69}, "sites": [["Zr", "1a", 0, 0, 0], ["Ti", "1b", 0.0789, 0.5, 0.3761], ["Ti", "1b", 0.5701, 0.5, 0.4935], ["Ni", "1a", 0.391, 0, 0.2487], ["Pd", "1a", 0.8992, 0, 0.6264], ["Pd", "1b", 0.1844, 0.5, 0.7527], ["Pd", "1b", 0.6794, 0.5, 0.1177], ["As", "1a", 0.3045, 0, 0.5503], ["As", "1a", 0.7824, 0, 0.3153], ["As", "1b", 0.2885, 0.5, 0.0833], ["As", "1b", 0.7465, 0.5, 0.7976]], "relaxed_in": "r²SCAN", "starting_structure": "a calculated one from the Open Quantum Materials Database"}, "values": {"plasma_frequency_eV": 0.99, "rms_fermi_velocity_1e5_m_per_s": 2.23, "resistivity_times_mean_free_path_1e-16_ohm_m2": 121, "lowest_plasma_frequency_eV": 0.79, "highest_plasma_frequency_eV": 1.08, "resistivity_times_mean_free_path_along_best_axis_1e-16_ohm_m2": 98.8, "resistivity_times_mean_free_path_along_worst_axis_1e-16_ohm_m2": 183}, "ground_state": {"method": "r²SCAN", "program": "dft", "energy_above_hull_meV_per_atom": 13, "magnetic_order": "none"}, "notes_on_the_results": {"notes": ["The plasma frequency is 0.79 eV at 11° from [10−1] and 1.08 across that direction, with a root mean square of 0.99. On their own k-mesh, these sums have 0.13 states per eV and atom at the Fermi level.", "The resistivity times λ is 98.8 × 10⁻¹⁶ Ω m² along b, 108 at 23° from [101] and 183 at 13° from [10−1], with a harmonic mean of 121.", "In this method it has few carriers, whose number rests on a slight overlap of the bands, so these figures are only rough."]}, "run_times": {"this_property": ["r²SCAN single point with band energies, 5 runs (11 atoms, 240 k-points): from 20 s (bands at 117 k-points) to 54 s (bands at 819 k-points) on 16 vCPUs (AMD EPYC), summing to 2.8 min.", "BoltzTraP2, band interpolation and Boltzmann transport, 3 runs (11 atoms, 4 bands): from 3 s (117 irreducible k-points) to 5 s (819 irreducible k-points) on 4 vCPUs (AMD EPYC), summing to 11 s.", "Together these used 46 vCPU-minutes."]}}